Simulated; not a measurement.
{"film": "amorphous GeS₂", "guest": "W", "charge": "0", "method": "Plane-wave PAW DFT in our DFT code, at Γ, in fixed periodic cells with one added atom of the guest. Many starts were proposed by a learned potential, and r²SCAN found every structure here, with a cutoff of 330 eV, coarse grids and a held total spin. Energies are single points at those structures, with a free spin and the program's search for lower electronic states, in r²SCAN, r²SCAN+rVV10 and PBEsol at 570 eV, and in HSE06 and DD-PBE0 at 510 eV. (The cutoffs are smooth, and the program's warnings quote their upper ends, 10% higher.) Another method may prefer another site, spin or path than r²SCAN's. DD-PBE0 is PBE0 with 1/ε∞ of exact exchange, here 0.23. A full shell with a wide gap was tested for a magnetic state only in r²SCAN. There is no spin–orbit coupling, and no thermal or zero-point term. A cell's highest filled and lowest empty Kohn–Sham levels are given where they lie at the guest, shifted for its images, which can put them outside the gap.", "cells": "The film is modelled by 6 periodic cells, with no surface, which were chosen from 10 for a low energy and a wide gap. First a learned NEP potential quenched them from the melt at a median rate of about 0.5 K/ps under 0.3 GPa, and the learned PET-MAD-S 1.6 annealed those. r²SCAN, in an earlier build of our DFT code, then aged each by keeping whichever of over 100 local disturbances lowered it, and r²SCAN+rVV10 relaxed it to zero stress. This record uses 2 of them. ", "check_against_measurements": "This film and charge haven't been checked. In the method's main check, which it missed, singly charged ions' barriers in SiO₂ and As₂Se₃ were about a quarter too low. Six looser comparisons were from 56% too low to 31% too high, and four disputed or doubtful measurements were missed by factors of 2 to 9.", "known_errors": "Cells' barriers scatter by a median 21% of their mean. A missed chain leaves a barrier too high, and a missed site too low. Searched twice as hard from another seed, 11 barriers under 2.8 eV moved by a mean of 7% (37% at worst). Higher ones are usually too high: 11 moved by a mean of 12% (39% at worst), mostly downwards. The RPA, at r²SCAN's structures, differed from 113 full shells' barriers by a mean of 4%, and VASP's r²SCAN from 14 barriers by 1%. In cells four times as large, 9 barriers at charge +1 moved by a mean of 1.4%, and 3 other saddles weren't found again. Real films have rarer and deeper traps, and other defects, than a few small cells do.", "film_alone": {"atoms_in_a_cell": {"Ge": 34, "S": 68}, "density_g_per_cm3": 2.77, "r²SCAN_permittivity_at_Γ_as_a_median_of_three_cells": {"static": 6.29, "optical": 4.33}, "flaws_summed_over_these_cells": {"Ge with 2 bonds": 3, "Ge with 3 bonds": 2}}, "definitions": "A cell's barrier is the highest top on the lowest chain of hops found that takes the guest from its lowest site to a site at least 10 Å away, and counts from the lowest site. The search, in r²SCAN, pulled the guest from the low sites in many directions, ran elastic bands between some of them, converged the saddles that mattered, and relaxed to both sides of each. The other methods were run only at the first site and r²SCAN's one or two highest tops, so they can miss their own highest. It's that atom's own barrier, with no field and no other defect. The charge is the whole cell's, and the barrier has no correction for its images. The film's strain energy is that of its atoms as they stand, with the guest taken away, over the untouched film. Its lasting change compares the last site with the first, each emptied and relaxed. Two of the film's atoms count as bonded up to 0.33 Å over their covalent radii's sum, unless both are Si, Ge, B or P and they share two or more N, O or C neighbours. A bond is listed as broken or made only if their distance also changes by over 0.5 Å, and a metal's contacts with metals, Si or Ge aren't listed.", "this_charge's_mean_energy_over_the_stablest_at_mid-gap_eV": {"r²SCAN": 0.0, "HSE06": 0.0}, "mean_barrier_eV": {"r²SCAN+rVV10": 4.71, "PBEsol": 4.32, "HSE06": 4.93, "DD-PBE0": 4.95}, "methods_spread_percent_of_r²SCAN's": 13, "methods_agree_on_the_cells'_order": true, "rates": {"about": "log₁₀ of the rate a second of such a move, from each method's mean barrier, with an assumed prefactor of 10¹³ a second, no field, and the film and the charge unchanged. An error of 0.2 eV is 1.5 powers of ten at 400 °C.", "100 °C": {"r²SCAN": -51.3, "r²SCAN+rVV10": -50.6, "PBEsol": -45.3, "HSE06": -53.6, "DD-PBE0": -53.9, "r²SCAN's_slowest_and_fastest_cells": [-59.5, -43.1]}, "400 °C": {"r²SCAN": -22.6, "r²SCAN+rVV10": -22.3, "PBEsol": -19.3, "HSE06": -23.9, "DD-PBE0": -24.1, "r²SCAN's_slowest_and_fastest_cells": [-27.2, -18.1]}}, "by_cell": {"cell 1": {"search": "512 pulls (208 of them drawing together atoms of the film that had lost a bond) and 22 bands met 469 sites and 14 converged saddles, in 32,460 force calls, of which the last 5,485 gained little or nothing.", "barrier_eV": {"r²SCAN": 4.15, "r²SCAN+rVV10": 4.12, "PBEsol": 3.72, "HSE06": 4.32, "DD-PBE0": 4.36}, "r²SCAN": {"lowest_site": {"film's_bonds_changed": {"broken": {"Ge–S": 3, "S–S": 2}, "made": {"Ge–S": 3}}, "neighbours_Å": "S 2.12, S 2.23, S 2.23, S 2.24", "guest's_Bader_charge_e": 1.77, "cell's_moment_μB": 0, "lowest_empty_level": {"share_on_the_guest": 0.41}, "film's_strain_energy_eV": 6.82, "atoms_within_3.6_Å_of_the_guest_xyz": "S 0.66 -0.04 -2.01; S -2.21 0.14 0.17; S 1.08 1.45 1.30; S 0.47 -1.89 1.10; Ge 1.10 -0.33 2.87; Ge -2.11 -2.03 1.27"}, "highest_top": {"distance_from_the_lowest_site_Å": 2.8, "film's_bonds_changed_since_then": {"broken": {"Ge–S": 2}, "made": {"Ge–S": 3}}, "neighbours_Å": "S 2.11, S 2.18, S 2.25, S 2.41", "guest's_Bader_charge_e": 1.56, "cell's_moment_μB": 0, "highest_filled_level": {"share_on_the_guest": 0.3}, "film's_strain_energy_eV": 6.82, "atoms_within_3.6_Å_of_the_guest_xyz": "S 1.86 -0.14 0.99; S -0.64 -1.86 -0.93; S 0.37 1.32 -1.78; S -1.39 0.59 1.87"}, "hops": [{"top_eV": 4.15, "top_is": "the highest point of a pull or a band, as no saddle converged", "neighbours_at_the_top_Å": "S 2.11, S 2.18, S 2.25, S 2.41", "next_site_eV": 0.82, "neighbours_there_Å": "S 2.11, S 2.21, S 2.37, S 2.41, Ge 2.66", "guest_moves_Å": 2.6, "film's_largest_move_Å": 5.2, "lesser_sites_passed": 8}, {"top_eV": 2.97, "top_is": "the highest point of a pull or a band, as no saddle converged", "neighbours_at_the_top_Å": "S 2.12, S 2.13, S 2.29, S 2.31, Ge 2.88", "next_site_eV": 1.08, "neighbours_there_Å": "S 2.10, S 2.22, S 2.24, S 2.27, Ge 2.90", "guest_moves_Å": 0.9, "film's_largest_move_Å": 3.7}, {"top_eV": 3.5, "top_is": "the highest point of a pull or a band, as no saddle converged", "neighbours_at_the_top_Å": "S 2.12, S 2.23, S 2.34, Ge 2.49, S 2.51, Ge 2.81", "next_site_eV": 1.02, "neighbours_there_Å": "S 2.10, S 2.20, S 2.36, S 2.41, S 2.66, S 3.19", "guest_moves_Å": 3.2, "film's_largest_move_Å": 4.3, "lesser_sites_passed": 4}, {"top_eV": 3.93, "top_is": "the highest point of a pull or a band, as no saddle converged", "neighbours_at_the_top_Å": "S 2.14, S 2.23, S 2.40, S 2.41, S 2.62, S 2.87, Ge 2.92", "next_site_eV": 1.84, "neighbours_there_Å": "S 2.12, S 2.19, S 2.33, S 2.39, S 2.71", "guest_moves_Å": 1.8, "film's_largest_move_Å": 4.0, "lesser_sites_passed": 3}, {"top_eV": 4.03, "neighbours_at_the_top_Å": "S 2.12, S 2.36, S 2.42, S 2.56, S 2.58", "next_site_eV": 1.69, "neighbours_there_Å": "S 2.10, S 2.20, S 2.34, S 2.42, S 2.58", "guest_moves_Å": 4.9, "film's_largest_move_Å": 4.3, "lesser_sites_passed": 5}, {"top_eV": 3.75, "top_is": "the highest point of a pull or a band, as no saddle converged", "neighbours_at_the_top_Å": "S 2.12, S 2.26, S 2.29, S 2.39, S 2.88", "next_site_eV": 2.6, "neighbours_there_Å": "S 2.12, S 2.15, S 2.38, S 2.44, S 2.52", "guest_moves_Å": 3.7, "film's_largest_move_Å": 5.9, "lesser_sites_passed": 5}], "film's_bonds_changed_at_the_end": {"broken": {"Ge–S": 7}, "made": {"Ge–S": 3, "Ge–Ge": 1, "S–S": 1}}, "lasting_change_in_the_film_eV": 2.14}}, "cell 2": {"search": "176 pulls (58 of them drawing together atoms of the film that had lost a bond) and 5 bands met 188 sites and 8 converged saddles, in 12,123 force calls, of which the last 8,369 gained little or nothing.", "barrier_eV": {"r²SCAN+rVV10": 5.31, "PBEsol": 4.92, "HSE06": 5.54, "DD-PBE0": 5.55}, "r²SCAN": {"lowest_site": {"film's_bonds_changed": {"broken": {"Ge–S": 3, "S–S": 1}, "made": {"Ge–S": 2}}, "neighbours_Å": "S 2.21, S 2.24, S 2.28, S 2.42, S 2.44", "guest's_Bader_charge_e": 1.85, "cell's_moment_μB": 0, "lowest_empty_level": {"share_on_the_guest": 0.34}, "film's_strain_energy_eV": 7.68, "atoms_within_3.6_Å_of_the_guest_xyz": "S -2.09 0.58 -0.39; S 1.07 0.06 -1.96; S 1.00 1.86 0.87; S -0.25 -2.38 -0.32; S 0.48 -0.70 2.29; Ge 1.63 2.21 -1.32; Ge -0.48 -2.62 1.87"}, "highest_top": {"distance_from_the_lowest_site_Å": 5.7, "film's_bonds_changed_since_then": {"broken": {"Ge–S": 5}, "made": {"Ge–S": 5}}, "neighbours_Å": "S 2.10, S 2.23, S 2.36, S 2.40, S 2.85", "guest's_Bader_charge_e": 1.52, "cell's_moment_μB": 0, "film's_strain_energy_eV": 6.54, "atoms_within_3.6_Å_of_the_guest_xyz": "S 0.84 -1.89 0.41; S -1.16 -0.50 -1.83; S -1.25 -0.32 1.98; S 0.57 2.16 0.88; S 2.70 0.38 -0.85; Ge -0.87 1.82 2.72"}, "hops": [{"top_eV": 1.41, "neighbours_at_the_top_Å": "S 2.12, S 2.24, S 2.37, S 2.42, S 2.49", "next_site_eV": 0.37, "neighbours_there_Å": "S 2.10, S 2.19, S 2.24, S 2.28", "guest_moves_Å": 0.8, "film's_largest_move_Å": 4.1, "lesser_sites_passed": 3}, {"top_eV": 3.38, "neighbours_at_the_top_Å": "S 2.10, S 2.30, S 2.36, S 2.36, Ge 2.87", "next_site_eV": 2.85, "neighbours_there_Å": "S 2.08, S 2.26, S 2.43, S 2.49, Ge 2.57", "guest_moves_Å": 1.8, "film's_largest_move_Å": 2.0}, {"top_eV": 4.75, "top_is": "the highest point of a pull or a band, as no saddle converged", "neighbours_at_the_top_Å": "S 2.14, S 2.25, S 2.35, S 2.51, Ge 2.60", "next_site_eV": 2.6, "neighbours_there_Å": "S 2.14, S 2.27, S 2.41, S 2.48, Ge 2.57, S 2.59", "guest_moves_Å": 2.2, "film's_largest_move_Å": 2.9, "lesser_sites_passed": 1}, {"top_eV": 4.06, "top_is": "the highest point of a pull or a band, as no saddle converged", "neighbours_at_the_top_Å": "S 2.20, S 2.21, S 2.42, S 2.57, S 2.59, S 3.11", "next_site_eV": 3.03, "neighbours_there_Å": "S 2.10, S 2.35, S 2.36, S 2.55, S 2.55, S 2.75", "guest_moves_Å": 3.3, "film's_largest_move_Å": 1.9}, {"top_is": "the highest point of a pull or a band, as no saddle converged", "neighbours_at_the_top_Å": "S 2.10, S 2.23, S 2.36, S 2.40, S 2.85", "next_site_eV": 1.26, "neighbours_there_Å": "S 2.10, S 2.38, S 2.42, S 2.43, S 2.44, Ge 2.75", "guest_moves_Å": 1.3, "film's_largest_move_Å": 1.9}, {"top_eV": 3.06, "neighbours_at_the_top_Å": "S 2.11, S 2.32, Ge 2.46, S 2.54, S 2.75, S 3.20", "next_site_eV": 0.86, "neighbours_there_Å": "S 2.29, S 2.32, S 2.33, S 2.34, S 2.37", "guest_moves_Å": 5.0, "film's_largest_move_Å": 5.4, "lesser_sites_passed": 7}], "film's_bonds_changed_at_the_end": {"broken": {"Ge–S": 7, "S–S": 1}, "made": {"Ge–S": 8}}, "lasting_change_in_the_film_eV": -2.17}}}, "doubts": ["Some of these results are doubtful; see the notes after them."], "notes_on_the_results": {"doubts": ["The highest top in cell 1 is the highest point of a pull or a band, as no saddle converged, so it's rough.", "At the lowest site in cell 1, the guest binds to or undoes a flaw of the cell's own (Ge with 2 bonds), which may hold some of the charge, and may be rarer in a real film.", "In cell 1 the guest leaves the film damaged, so a lower way probably exists, which may be a collective one.", "The highest top in cell 2 is the highest point of a pull or a band, as no saddle converged, so it's rough.", "At the lowest site in cell 2, the guest binds to or undoes a flaw of the cell's own (Ge with 3 bonds), which may hold some of the charge, and may be rarer in a real film."]}, "run_times": ["further relaxations at one charge, in r²SCAN at the searches' cutoff, in our DFT code, 2 runs (103 atoms): 142 to 164 s each on one H100.", "a stretch of the search for hops, in r²SCAN at the searches' cutoff, in our DFT code, 4 runs (103 atoms): 402 to 3,972 s each on one H100.", "searches for saddles and their ends with a learned potential, and not DFT, 4 runs (103 atoms): 915 to 1,164 s each on one shared H100.", "single points in r²SCAN, with the search for lower states, in our DFT code, 8 runs (102 to 103 atoms): 323 to 3,674 s each on 8 vCPUs (AMD EPYC 9755).", "single points in r²SCAN, then r²SCAN+rVV10, then PBEsol, with the search for lower states, in our DFT code, 5 runs (103 atoms): 324 to 1,026 s each on 8 vCPUs (AMD EPYC 9755).", "single points in HSE06, then DD-PBE0, with the search for lower states, in our DFT code, 5 runs (103 atoms): 39 to 87 s each on one H100.", "relaxations of the film with the guest taken out, in r²SCAN at the searches' cutoff, in our DFT code, 2 runs (102 atoms): 750 to 1,081 s each on 4 vCPUs (AMD EPYC 9755).", "bands that could complete a lower chain, in r²SCAN at the searches' cutoff, in our DFT code (103 atoms): 51 s on one H100."]}